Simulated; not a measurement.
{"formula": "CaY3Pt2", "space_group": "Pmc2_1", "property": "electric field gradients and quadrupole couplings", "method": {"name": "r²SCAN", "program": "dft", "known_error": "These runs use's own PAW data, which differ from the ground state's."}, "notes": ["The gradients are for atoms at rest. Vzz is the tensor's principal value of largest size. A coupling is the size of eQVzz/h, for the isotope's tabulated quadrupole moment Q (Stone, IAEA, INDC(NDS)-0833, 2021). A site's number counts its element's sites in the structure's order.", "Spin–orbit coupling is left out, which can move the gradients at and beside Pt. In our tests it moved some heavy elements' by next to nothing, and Bi's in Bi₂Se₃ by over half."], "caution": "Some of these results are doubtful; see the notes after them.", "values": {"sites": {"Ca": {"Vzz_1e21_V_per_m2": 0.37, "asymmetry": 0.24, "isotope": "43Ca", "quadrupole_coupling_size_MHz": 0.366, "highest_NQR_line_MHz": 0.078}, "Y1": {"Vzz_1e21_V_per_m2": 2.41, "asymmetry": 0.53}, "Y2": {"Vzz_1e21_V_per_m2": -4.08, "asymmetry": 0.1}, "Y3": {"Vzz_1e21_V_per_m2": -3.38, "asymmetry": 0.24}, "Pt1": {"Vzz_1e21_V_per_m2": -23.4, "asymmetry": 0.42, "Vzz_axis": "along a"}, "Pt2": {"Vzz_1e21_V_per_m2": -17.1, "asymmetry": 0.62, "Vzz_axis": "towards a neighbouring Y"}}}, "structure": {"cell": {"a": 4.787, "b": 8.781, "c": 7.259}, "sites": [["Ca", "2a", 0, 0.083, 0], ["Y", "2a", 0, 0.3318, 0.3688], ["Y", "2b", 0.5, 0.1718, 0.6585], ["Y", "2b", 0.5, 0.4202, 0.0247], ["Pt", "2a", 0, 0.3523, 0.7603], ["Pt", "2b", 0.5, 0.1641, 0.2665]], "relaxed_in": "r²SCAN", "starting_structure": "a calculated one from the Alexandria database"}, "ground_state": {"method": "r²SCAN", "program": "dft", "energy_above_hull_meV_per_atom": 19, "magnetic_order": "none"}, "notes_on_the_results": {"notes": ["By Löwdin's projections in the DFT code, Pt1's d orbitals hold 9.01 electrons, and dxy + dx²−y² − (dxz + dyz)/2 − dz² is +0.04, with z along the axis of Vzz; Pt2's d orbitals hold 9.04 electrons, and dxy + dx²−y² − (dxz + dyz)/2 − dz² is −0.02, with z along the axis of Vzz. These counts move charge from anions to cations, so they compare only between sites with like neighbours, and to about 0.03 electron. A positive imbalance makes Vzz more positive, but uneven p orbitals, which aren't counted, often outweigh it.", "The gradient at Pt1 and Pt2 is what is left of large parts that cancel.", "At Ca, Y1, Y2 and Y3, a coarser mesh of k-points may change the gradient by up to a quarter, or by 0.04 × 10²¹ V/m² where it is small.", "We haven't compared a gradient at Pt1 and Pt2 with measurement, so the known error doesn't cover it."]}, "run_times": {"this_property": ["r²SCAN single point with electric field gradients (12 atoms, 660 k-points): 3.6 min on 4 vCPUs (Intel Xeon).", "r²SCAN single point with electric field gradients on a coarser k-mesh as a check (12 atoms, 280 k-points): 81 s on 4 vCPUs (Intel Xeon).", "r²SCAN single point (12 atoms, 280 k-points): 77 s on 4 vCPUs (AMD EPYC).", "Together these used 25 vCPU-minutes."]}}